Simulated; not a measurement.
{"formula": "Ba2ErRuO6", "space_group": "Fm-3m", "property": "band gap and magnetic moments under pressure", "method": {"name": "r²SCAN, from cells of slightly less and more volume with the shape and atoms relaxed, at 0 K", "program": "our DFT code", "known_error": "In our tests of r²SCAN on nine mostly stiff crystals without moments, the gap's dE/d ln V was on average 1.0 eV from the measured one and its dE/dP 7 meV per GPa, though a soft crystal's error per GPa can be many times that, and those tests say nothing of a magnet's slopes; none of those tests used our PAW files with 4f in the core."}, "notes": ["With 4f held in the core, the band edges are those of the other electrons, and the real crystal may have a 4f level between them.", "The remaining notes are on the crystal's structure and ground state.", "Er is calculated as trivalent, with its 4f electrons held in the core, so their moment and levels are left out. Its PAW file is pslibrary's, regenerated with an added f projector that was set by agreement with VASP.", "r²SCAN can choose the wrong magnetic order, or give one to a crystal that really has none."], "caution": "The crystal's structure or ground state is in some doubt; see the notes after the results.", "values": {"gap_slope_with_pressure_meV_per_GPa": -9.2, "gap_slope_with_log_volume_eV": 1.42, "least_direct_gap_slope_with_log_volume_eV": 1.22, "log_moment_slope_with_log_volume": 0.16, "hydrostatic_bulk_modulus_GPa": 154}, "structure": {"cell": {"a": 8.313}, "sites": [["Ba", "8c", 0.25, 0.25, 0.25], ["Er", "4a", 0, 0, 0], ["Ru", "4b", 0.5, 0.5, 0.5], ["O", "24e", 0.2645, 0, 0]], "relaxed_in": "r²SCAN", "starting_structure": "a calculated one from the Materials Project"}, "ground_state": {"method": "r²SCAN", "program": "our DFT code", "energy_above_hull_meV_per_atom": 0, "band_gap_eV": 0.92, "magnetic_order_without_4f_moments": "antiferromagnetic"}, "notes_on_the_results": {"notes": ["With 2% less and more volume (steps of 0.02 in ln V), and the shape and atoms relaxed, in the same magnetic order, the pressure changes by +3.23 and −2.94 GPa, which is a bulk modulus of 154 GPa.", "The r²SCAN gap changes by −29 meV when squeezed and by +27 meV when stretched, so dE/d ln V is 1.42 eV and dE/dP is −9.2 meV per GPa.", "The least direct gap changes by −25 meV when squeezed and by +23 meV when stretched, so its dE/d ln V is 1.22 eV and its dE/dP is −7.9 meV per GPa.", "The integral of the spin density's size, which is 0.30 μB per atom, changes by −0.33% when squeezed and by +0.32% when stretched, so d ln m/d ln V is 0.16.", "The remaining notes are on the crystal's structure and ground state.", "Without a U, the gap in r²SCAN of a compound with moments on an open d shell can be several times too narrow.", "The ground state leaves out spin–orbit coupling, which is strong on Ru, and can change or remove the moments, and with them the order and any gap."]}, "run_times": {"this_property": ["Our DFT code, r²SCAN relaxation in a fixed cell, 5 runs (20 atoms, 150 k-points, spin-polarised): from 17 s (2 steps) to 26 s (3 steps) on 16 vCPUs (AMD EPYC), summing to 1.9 min.", "Our DFT code, r²SCAN single point with band energies, 3 runs (20 atoms, 150 k-points, bands at 17 k-points, spin-polarised): 13 to 16 s each on 16 vCPUs (AMD EPYC), summing to 45 s.", "Together these used 42 vCPU-minutes."]}}